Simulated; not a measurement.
{"film": "Ni", "face": "Ni(111)", "precursor": "NiCp(NO)", "co_reactants": ["CH3CH2OH"], "abbreviations": {"CpH": "cyclopentadiene, C5H6", "Cp": "cyclopentadienyl, C5H5"}, "about": "A calculated cycle of thermal atomic layer deposition (ALD), in growth on one face of the film itself, so it says nothing of nucleation on another material. Its values are calculated, and use a measurement only where they say so. The precursor and the process may never have been tried, and volatility wasn't calculated. * marks an adsorbed species, (g) a gas and (s) a solid. Formulas show which atoms are joined, and no multiple bonds.", "caveat": "In rev-vdW-DF2's tests of this slab with Cl, CO and an adatom, a finer k-mesh than the energies' moved an energy of adsorption by up to 0.01 eV (0.8%), a wider cell (where the site was the same) by 0.007 eV (0.4%), and more held layers by 0.01 eV (0.6%), where the percentages are of those energies' mean size. r²SCAN+rVV10 makes the clean slab a stronger magnet than rev-vdW-DF2 does (0.81 μB an atom against 0.65), and can stand apart on it: counted from CH₄ and H₂, it puts a C atom 0.48 eV higher, against at most 0.13 on the pure metals without spin.", "series": ["Thermal ALD on Ni(111) with CH3CH2OH, in which the metal's precursor changes", "Thermal ALD on Ni(111) from NiCp(NO), in which the co-reactant changes", "Thermal ALD from NiCp(NO) and CH3CH2OH, in which the film or its face changes"], "conditions": "NiCp(NO) at 10 Pa for 2 s, then CH3CH2OH at 100 Pa for 10 s, each followed by 5 s in vacuum.", "method": {"slab": "The slab was cut from the crystal at rev-vdW-DF2's lattice (a = 3.497 Å), and is 6.1 Å thick, with its lowest 50% of atoms held. It's a magnet in rev-vdW-DF2, with up to 0.7 μB on an atom, and the learned potentials that proposed its structures take no spin.", "dft": "Plane-wave PAW DFT in our DFT code. Each adsorbed fragment and each step was calculated alone on a slab about 11 to 14 Å wide. Learned potentials proposed poses and paths, and rev-vdW-DF2 gave the structures and the adsorbates' harmonic vibrations. r²SCAN+rVV10, optB88-vdW and RPBE are single points on those. optB88-vdW is close kin to rev-vdW-DF2, so their agreement shows little. RPBE has no dispersion, and can leave a molecule unbound on those structures, which acts as a false barrier to its landing, so its kinetics means little for bulky precursors.", "network": "The steps were listed by rule: the loss of each ligand, the scissions of small fragments, chosen transfers of H and of ligands, and the ways to volatile products. A step outside that list may be faster. A metal complex or silane that any of our cycles doses is taken only in the pose in which it lands, even where a step makes it on the face. Some have a form that is lower by 0.2 to about 2 eV, so such a step can be far too slow. A larger ligand breaks down only by the one or two routes that a rough search with the learned potential PET-MAD found easiest, and takes H in one order. That choice matters: for one Ru precursor, adding other cycles' carbon fragments cut the growth 7 to 600 times, and the precursor's own deposition thousands of times.", "rates": "Harmonic transition-state theory, on the adsorbates' own modes less a saddle's lowest, with those under 50 cm⁻¹ raised to that, and ideal gases with their full entropy. There's no tunnelling, and equivalent paths count once. Diffusion and a molecule's landing in its adsorbed state are assumed to have no barrier. An atom joins or leaves a solid, with no barrier, as a bare adatom. On a flat face a lone one usually lies well above the solid, so the last ligand may leave more easily at a real step or island. A metal atom can also do so with one of the face's O, as at a kink, and in a further run with one halogen. Either can give etching, which may or may not be real. Where DFT's layers of a compound film's own elements, or of Al or Zn, gather into islands, atoms also pass straight between those and the solids, which can speed etching as well as growth, though a step's values are a lone adatom's. Other atoms first have to leave theirs.", "simulation": "Our own mean-field rate equations, with 15 sites a nm² and nothing fitted to measurements, ran from the clean face for up to 100 cycles. Residues can go on building up for thousands, so even a growth that isn't marked as still changing may later fall, or stop. By-products never return, one with a metal, Si or B but no C or H leaves no faster than its vapour pressure in that functional allows (where it isn't also a reactant, and the calculated solids and 100 Pa of O2 can make it up; RPBE's is often many powers of ten above the others', and can give false etching), and the face keeps its structure. In a cycle, residues stay on top and block the face, and a solid that their chemical potentials favour is only noted. The precursor was also run by itself, on the steps that all its cycles on this face share, and once more with its metal's carbides, nitrides, oxides and phosphides free to grow and one atomic layer of the film within reach. Any carbon of its own can also become graphite, with no barrier, in a third such run, and in no other. In those three its own O, and its N except on a nitride, are crowded as its other fragments are. No other solid has a surface of its own, so the model can miss the growth of an oxide that ends a real window. The cycles ended sooner only where they repeated exactly, or were very slow to integrate. Any others are marked as still changing if their deposit varied by over 5% plus 0.005 atoms a nm² in the last 30, unless they swing. A swing's mean can depend on the time steps. Bare foreign adatoms that are under 1e-20 a site name no solid, unless the face also holds islands of them, or bare carbon chains.", "crowding": "A fragment's binding weakens as in DFT's layers of it, or of one with the same two or more atoms other than H, and steeply beyond the densest, which a small cell can make too sharp for a large ligand. Any other, and NH3, is raised by the layer's spreading pressure times its van der Waals footprint, and if it's volatile by at most its binding. Any attraction in DFT's layers is left out, unless single atoms gather into islands. A gas with a calculated vapour pressure counts as volatile above 1e-4 Pa, a sharp switch that can itself start or stop the growth. Only this cycle's own layers lend their curves, so another cycle on this face may crowd the same fragment differently. A molecule that may lie on top of the layer takes almost no room, so one that evaporates slowly can pile up past a layer. A metal complex's saddle is raised as its reactants are, and any other by the mean of its two sides. There are no hydrogen bonds between unlike species, so NH3 and H2O are hindered too much. In 5678 of our rev-vdW-DF2 calculations of a fragment or a saddle in a layer of another, made after this rule was chosen, the mean rise was 0.52 eV, and 0.80 eV by this rule, whose mean error was 0.50 eV (77% of the rises' mean size). 40% of those layers were of O, CO, Cl or F, and 75% on pure metals. A full layer can jam, since a step's products need their whole size in it, which can give a false lack of growth. Growth can be very sensitive to those sizes: making one residue 7% smaller cut one cycle's a hundredfold, and giving fragments that differ only in H their own sizes, in place of one, moved some onsets by over 200 K, in several functionals alike. The model also assumes that H crowds only H, that bare metal atoms crowd only each other, that a co-reactant's own O, N, halogen, Si, B, Al or Zn species crowd only each other (but for O beside a halide or oxide precursor), and that all the rest crowd each other. In DFT's layers those groups do crowd each other. The assumption stands in for a real layer's defects and for reactions on top of it, so the groups' amounts can add up to more than a real face holds. One further run has a single group. Where a layer was calculated in two cells, and its lone fragment binds more strongly in the wider one than in the narrower, that gain is left out, as is any smaller repulsion."}, "checks_against_measurements": ["This model missed our pass mark against published processes (70% of each outcome right, and temperatures within 50 K, better than guessing their median and 75% in order). So did an earlier version, whose cases guided its changes. It ran at its own doses, on flat faces, and is fitted to no case, but wasn't built blind to any. Growth counted, self-limited or not, at any temperature that the paper tried, unless one foreign solid stayed favoured. The figures are rev-vdW-DF2's. Its new cases are too few for a pass. Of 6 processes that grew the metal, it grew it in 3, but all of those are just old cases with one more dose. In 6 that grew an oxide or a nitride, it grew no metal, but nothing else either. For 7 precursors, its temperatures of decomposition were a mean 219 K from the published ones (42% of the absolute temperature; +162 K with its sign), or 120 K (23%; +40 K) if their carbon can become graphite, against 85 K for guessing their median. Many of the published ones are only upper bounds, and one is disputed. On the old cases, which are no test of the changes, it grew the metal in 19 of the 24 that did (RPBE in 4, and rev-vdW-DF2 in 2 if every adsorbate crowds every other), and wrongly in 3 of the 11 that didn't. It was off by 78 K (16%; +58 K) in 18 lowest reported temperatures of growth, against 47 K for guessing, and by 267 K (50%; +255 K) in 8 of decomposition, or 126 K (24%; +37 K) with graphite, against 86 K. Temperatures outside 50 to 650 °C count as those ends, and without graphite 9 of the 15 precursors didn't decompose below 650 °C. Most of the processes that grew the metal burn the ligands of Ru, Rh or Ir, and none confirms the model's growth from a chloride, or of a silicide or an aluminide.", "The model also missed our pass mark on published processes for Co, Cu, Ni, Pt, W and four nitrides, with no silicide or aluminide among them. They were listed beforehand, but the model was then changed after runs on closely related cycles, and a few weren't calculated. In rev-vdW-DF2 it grew the metal in 13 of 15 that did (7 if every adsorbate crowds every other, and 4 in RPBE), though two of those were only a Cu precursor's own decomposition. The count stayed at 13 until more of nitrogen's steps were added, which made it 14, but that came after these results had been seen, so the gain is no test. It grew the metal in just 2 of 12 more that had been set aside as poorer tests. It grew a conducting nitride in 2 of 10 that did, and only from 450 °C. Of 28 that gave an oxide, another nitride or nothing, it wrongly grew the conductor in 11 (4 with that crowding), and nothing in 14. With O₂ or O₃ as the only co-reactant, all 12 processes of Co, Cu, Ni and W really gave oxides, but it gave the metal in 7. It was off by a mean 122 K (23% of the absolute temperature; +89 K with its sign) in 11 lowest reported temperatures of growth, most of all on the nitrides, against 79 K for guessing their median. In 11 temperatures of decomposition, many only bounds and none on Cu or Ni, it was off by 264 K (51%; +264 K), or 135 K (26%; +84 K) with graphite, against 66 K. Those figures count as 650 °C the 2 that didn't grow below that, and the 7 that didn't decompose (1 with graphite).", "Against the tabulated enthalpies of 26 whole reactions of 12 precursors (halides, carbonyls and RuO₄), for each molecule of precursor, the mean absolute error was 1.57 eV (47% of the mean size) in rev-vdW-DF2, 1.59 (47%) in r²SCAN+rVV10, 1.94 (57%) in optB88-vdW and 1.76 (52%) in RPBE. Every one was too far uphill in every method, so the methods' spread doesn't show this error. VASP repeated three of them in all but RPBE, and was a further 0.05 to 0.36 eV uphill (2% to 13% of the error). In rev-vdW-DF2, 93 differences between them of over 0.3 eV (5.1 on average) were 15% off, and 95% had the right sign. So rev-vdW-DF2 missed our pass mark (0.5 eV and 15%). For 3 that burn two precursors' ligands, the mean absolute error was 5.53 eV (8.9% of the mean size) in rev-vdW-DF2, 4.46 (7.1%) in r²SCAN+rVV10, 5.67 (9.1%) in optB88-vdW and 4.88 (7.8%) in RPBE. So rev-vdW-DF2 missed our pass mark (the same).", "Against 15 barriers of small molecules on Ru, Rh, Ir and NiAl, derived from measurements (three are those of functionals that match molecular beams, one of them RPBE), the mean absolute error was 0.41 eV (46% of the mean size) in rev-vdW-DF2, 0.50 (55%) in r²SCAN+rVV10, 0.35 (39%) in optB88-vdW and 0.16 (18%) in RPBE. On average rev-vdW-DF2 put the 7 from the gas 0.56 eV (77%) too low, the 5 splittings on the surface 0.29 eV (31%) too low and the 3 recombinations 0.28 eV (22%) too high. In rev-vdW-DF2, 29 differences between them of over 0.2 eV (0.87 on average) were 58% off, and 86% had the right sign. So rev-vdW-DF2 missed our pass mark (0.2 eV and 25%, with differences under 50% off and 85% right in sign). RPBE met it. Trends between faces are barely tested. No measured case had a halogen, a precursor or a large ligand, or was on Mo or a silicide.", "Against 9 binding energies of H, O and small molecules on Ru, Rh and Ir, derived from measurements, the mean absolute error was 0.33 eV (29% of the mean size) in rev-vdW-DF2, 0.49 (43%) in r²SCAN+rVV10, 0.33 (29%) in optB88-vdW and 0.29 (25%) in RPBE. In rev-vdW-DF2, all of them were too strong. RPBE's error is mostly that of NH₃ and two alkanes, which it binds too weakly or not at all. In rev-vdW-DF2, 7 differences between them of over 0.2 eV (0.61 on average) were 25% off, and 100% had the right sign. So rev-vdW-DF2 missed our pass mark (0.2 eV and 25%, with differences under 50% off and 85% right in sign). Trends between faces are barely tested. No measured case had a halogen, a precursor or a large ligand, or was on Mo or a compound."], "this_network": {"fragments": 87, "steps": {"with a saddle": 118, "with an estimated top": 2}, "layers": 18}, "how_steps_are_given": "Each functional's list is the reaction energy and the barrier (electronic, in eV), and log10 of the rate constant per second at 200, 300 and 400 °C. All are for the bare face, and count from reactants that lie apart, so crowding changes them. A rate is the constant times each reactant's coverage, and a landing's is for one site at its dose's pressure. The bonds and the prefactor are rev-vdW-DF2's, and the prefactor goes with the electronic barrier at 300 °C. The lists of fastest steps rank only scissions, chosen transfers and desorption, and not additions or most other reverse steps, which may be faster.", "cycle": {"simulation": "rev-vdW-DF2's at 500 °C", "outcome": "self-limited growth, with solid C favoured", "its last cycle's balance for each Ni atom, to two figures, without traces but with side reactions, which an endless supply of gas can make huge": "NiCp(NO)(g) → Ni(s) + 2.2 C2H2(g) + 0.29 HCN(g) + 0.29 CO(g) + 0.19 H2(g) + 0.71 NO(g)", "route": "One closed route along that cycle's net flows, for one unit of Ni. Others run beside it, so its net reaction needn't be the balance. On balance this route takes up no CH3CH2OH.", "net": {"reaction": "NiCp(NO)(g) → Ni(s) + 5/2 C2H2(g) + NO(g)", "electronic energy, and free energy at 200, 300 and 400 °C with each gas at 1 bar, in eV": {"rev-vdW-DF2": [6.28, 4.02, 3.6, 3.18], "r²SCAN+rVV10": [6.34, 4.08, 3.66, 3.24], "optB88-vdW": [6.05, 3.78, 3.36, 2.94], "RPBE": [5.84, 3.57, 3.16, 2.74]}, "agreement": "The functionals agree on the sign at 300 °C, where they differ by up to 0.50 eV, or 15% of its mean size.", "by_other_methods": {"about": "Enthalpy at 298 K, partly from measurement. The gases and the solid's free atoms are in each method, in Gaussians, with rev-vdW-DF2's vibrations. The atoms condense by their elements' measured enthalpies of sublimation (CRC Handbook, 2000), and a compound forms from its elements in rev-vdW-DF2. It has no spin–orbit coupling, whose lowering of a heavy atom would put deposition further downhill. No rate or simulation uses it. Against the tabulated enthalpies of 12 reductions of gaseous halides and oxides by H₂, the mean absolute error was 0.46 eV (20% of the mean size) in ωB97M-V, 0.55 (23%) in ωB97M(2) and 0.35 (15%) in CCSD(T). So ωB97M-V missed our pass mark (0.5 eV and 15%). On the 26 reactions by which the slabs' methods were checked, the mean absolute error was 0.72 eV (21% of the mean size) in ωB97M-V, 0.85 (25%) in ωB97M(2) and 0.32 (9.4%) in CCSD(T). On the 3 that burn ligands, the mean absolute error was 1.68 eV (2.7% of the mean size) in ωB97M-V, 1.68 (2.7%) in ωB97M(2) and 0.32 (2.1%) in CCSD(T) (on the 1 that gave a value). No scored case had Rh or Ir. The double hybrid ωB97M(2) can break down on Ni and Co complexes: it gives 4.0 eV for Ni(CO)4 → Ni + 4 CO, over twice CCSD(T)'s 1.9. No scored case had Co.", "enthalpy_at_25_°C_eV": {"CCSD(T)": 5.38, "ωB97M-V": 4.19, "ωB97M(2)": 5.94}}}, "doses": [{"dose": "NiCp(NO)", "sum": "NiCp(NO)(g) + C2* → Ni(s) + CCHCHC* + 3/2 C2H2(g) + NO(g)", "steps": [{"step": "NiCp(NO)(g) → NiCp(NO)*", "rev-vdW-DF2": [-2.17, 0.0, 3.8, 3.8, 3.7], "r²SCAN+rVV10": [-2.57, 0.0, 3.8, 3.8, 3.7], "optB88-vdW": [-2.23, 0.0, 3.8, 3.8, 3.7], "RPBE": [-0.56, 0.0, 3.8, 3.8, 3.6]}, {"step": "NiCp(NO)* → Ni(Cp)* + NO*", "rev-vdW-DF2": [-0.26, 0.44, 8.9, 9.7, 10.3], "r²SCAN+rVV10": [-0.06, 0.52, 8.1, 9.1, 9.7], "optB88-vdW": [-0.25, 0.44, 8.9, 9.7, 10.3], "RPBE": [-0.53, 0.38, 9.6, 10.3, 10.8], "bonds_at_the_saddle": "Ni–N 2.29 Å", "log10_prefactor": 13.6}, {"step": "Ni(Cp)* → Ni(cyclo[CCHCHCHCH])* + H*", "rev-vdW-DF2": [0.02, 0.58, 7.8, 8.6, 9.1], "r²SCAN+rVV10": [0.0, 0.69, 6.6, 7.6, 8.3], "optB88-vdW": [0.17, 0.74, 6.1, 7.2, 8.0], "RPBE": [0.82, 1.38, -0.7, 1.6, 3.2], "bonds_at_the_saddle": "C–H 1.77 Å", "log10_prefactor": 13.7}, {"step": "Ni(cyclo[CCHCHCHCH])* → Ni* + cyclo[CCHCHCHCH]*", "rev-vdW-DF2": [0.79, 0.81, 4.2, 5.7, 6.7], "r²SCAN+rVV10": [0.86, 0.86, 4.3, 5.7, 6.8], "optB88-vdW": [0.77, 0.79, 4.4, 5.9, 6.9], "RPBE": [0.7, 0.78, 4.5, 6.0, 7.0], "bonds_at_the_saddle": "Ni–C 3.09 Å", "log10_prefactor": 12.8}, {"step": "cyclo[CCHCHCHCH]* → CHCHCHCHC*", "rev-vdW-DF2": [-0.25, 0.58, 7.0, 8.0, 8.7], "r²SCAN+rVV10": [-0.37, 0.61, 6.7, 7.7, 8.5], "optB88-vdW": [-0.23, 0.65, 6.2, 7.4, 8.2], "RPBE": [-0.17, 0.7, 5.7, 6.9, 7.8], "bonds_at_the_saddle": "C–C 1.92 Å", "log10_prefactor": 13.1}, {"step": "CHCHCHCHC* → CHCCHCHC* + H*", "rev-vdW-DF2": [-0.28, 0.75, 6.7, 7.9, 8.8], "r²SCAN+rVV10": [-0.09, 0.98, 4.2, 5.9, 7.0], "optB88-vdW": [-0.24, 0.76, 6.6, 7.8, 8.6], "RPBE": [-0.29, 0.72, 7.0, 8.2, 9.0], "bonds_at_the_saddle": "C–H 1.52 Å", "log10_prefactor": 14.5}, {"step": "CHCCHCHC* → CCHCHC* + CH*", "rev-vdW-DF2": [0.39, 1.11, 1.4, 3.4, 4.8], "r²SCAN+rVV10": [0.41, 1.06, 1.9, 3.8, 5.2], "optB88-vdW": [0.43, 1.18, 0.7, 2.8, 4.3], "RPBE": [0.55, 1.32, -0.8, 1.6, 3.3], "bonds_at_the_saddle": "C–C 1.93 Å", "log10_prefactor": 13.2}, {"step": "NO* → NO(g)", "rev-vdW-DF2": [2.66, 2.66, -10.9, -6.1, -2.8], "r²SCAN+rVV10": [2.56, 2.56, -9.8, -5.2, -2.0], "optB88-vdW": [2.6, 2.6, -10.2, -5.5, -2.3], "RPBE": [1.96, 1.96, -3.5, 0.0, 2.5], "log10_prefactor": 17.3}, {"step": "CH* → C* + H*", "rev-vdW-DF2": [0.43, 1.3, 0.7, 3.0, 4.5], "r²SCAN+rVV10": [0.42, 1.27, 1.0, 3.2, 4.7], "optB88-vdW": [0.48, 1.36, 0.1, 2.5, 4.1], "RPBE": [0.58, 1.43, -0.7, 1.8, 3.5], "bonds_at_the_saddle": "C–H 1.73 Å", "log10_prefactor": 14.4}, {"step": "2 C* → C2*", "times": "1/2", "rev-vdW-DF2": [-0.36, 1.11, 1.7, 3.7, 5.2], "r²SCAN+rVV10": [-0.66, 1.13, 1.5, 3.5, 5.0], "optB88-vdW": [-0.37, 1.12, 1.6, 3.6, 5.1], "RPBE": [-0.51, 1.05, 2.4, 4.3, 5.6], "bonds_at_the_saddle": "C–C 2.00 Å", "log10_prefactor": 13.5}, {"step": "C2* + H* → CHC*", "times": "3/2", "rev-vdW-DF2": [-0.51, 0.79, 5.5, 6.9, 7.9], "r²SCAN+rVV10": [-0.42, 0.86, 4.7, 6.3, 7.4], "optB88-vdW": [-0.53, 0.82, 5.1, 6.6, 7.6], "RPBE": [-0.57, 0.78, 5.6, 7.0, 7.9], "bonds_at_the_saddle": "C–H 1.46 Å", "log10_prefactor": 13.8}, {"step": "CHC* + H* → C2H2*", "times": "3/2", "rev-vdW-DF2": [-0.31, 0.82, 5.1, 6.6, 7.7], "r²SCAN+rVV10": [-0.29, 0.84, 4.9, 6.5, 7.6], "optB88-vdW": [-0.34, 0.83, 4.9, 6.5, 7.6], "RPBE": [-0.39, 0.85, 4.8, 6.3, 7.5], "bonds_at_the_saddle": "C–H 1.77 Å", "log10_prefactor": 13.8}, {"step": "C2H2* → C2H2(g)", "times": "3/2", "rev-vdW-DF2": [2.83, 2.83, -12.8, -7.6, -4.0], "r²SCAN+rVV10": [2.99, 2.99, -14.6, -9.1, -5.3], "optB88-vdW": [2.65, 2.65, -10.9, -6.1, -2.7], "RPBE": [1.99, 1.99, -3.9, -0.3, 2.2], "log10_prefactor": 17.2}, {"step": "Ni* → Ni(s)", "reaction_energy_eV": {"rev-vdW-DF2": -1.17, "r²SCAN+rVV10": -1.26, "optB88-vdW": -1.11, "RPBE": -1.05}}]}, {"dose": "CH3CH2OH", "sum": "CCHCHC* → C2H2(g) + C2*", "steps": [{"step": "CCHCHC* → 2 CHC*", "rev-vdW-DF2": [0.29, 1.38, -0.5, 2.0, 3.8], "r²SCAN+rVV10": [0.21, 1.32, 0.2, 2.5, 4.2], "optB88-vdW": [0.34, 1.45, -1.2, 1.4, 3.3], "RPBE": [0.37, 1.49, -1.6, 1.1, 3.0], "bonds_at_the_saddle": "C–C 1.98 Å", "log10_prefactor": 14.2}, {"step": "CHC* → C2* + H*", "rev-vdW-DF2": [0.51, 1.3, 1.0, 3.1, 4.7], "r²SCAN+rVV10": [0.42, 1.28, 1.2, 3.3, 4.8], "optB88-vdW": [0.53, 1.35, 0.4, 2.6, 4.2], "RPBE": [0.57, 1.35, 0.4, 2.7, 4.3], "bonds_at_the_saddle": "C–H 1.46 Å", "log10_prefactor": 14.5}, {"step": "CHC* + H* → C2H2*", "values": "as above"}, {"step": "C2H2* → C2H2(g)", "values": "as above"}]}]}, "competing_reactions": {"fastest_steps_of_each_reactant_and_ligand": {"NiCp(NO)*": [{"step": "NiCp(NO)* → Ni(Cp)* + NO*", "values": "as above"}, {"step": "NiCp(NO)* → Ni(NO)* + (Cp)*", "note": "Its top isn't a converged saddle, but is held where a learned potential's was.", "rev-vdW-DF2": [-0.12, 6.8, 7.7, 8.4], "r²SCAN+rVV10": [-0.04, 0.76, 5.0, 6.3, 7.1], "optB88-vdW": [-0.01, 0.73, 5.3, 6.5, 7.3], "RPBE": [0.45, 1.37, -1.5, 0.9, 2.6], "log10_prefactor": 12.9}, {"step": "NiCp(NO)* → Ni(cyclo[CCHCHCHCH])(NO)* + H*", "rev-vdW-DF2": [-0.58, 0.76, 6.3, 7.5, 8.3], "r²SCAN+rVV10": [-0.47, 0.86, 5.3, 6.6, 7.6], "optB88-vdW": [-0.4, 0.89, 5.0, 6.4, 7.4], "RPBE": [0.21, 1.11, 2.7, 4.4, 5.7], "bonds_at_the_saddle": "C–H 1.61 Å", "log10_prefactor": 14.2}, {"step": "NiCp(NO)* → NiCp(NO)(g)", "rev-vdW-DF2": [2.17, 2.17, -5.4, -1.5, 1.2], "r²SCAN+rVV10": [2.57, 2.57, -9.6, -5.0, -1.7], "optB88-vdW": [2.23, 2.23, -6.1, -2.0, 0.8], "RPBE": [0.56, 0.56, 11.8, 12.7, 13.1], "log10_prefactor": 17.6}], "CH3CH2OH*": [{"step": "CH3CH2OH* → CH3CH2OH(g)", "rev-vdW-DF2": [0.65, 0.65, 9.9, 10.9, 11.6], "r²SCAN+rVV10": [0.83, 0.83, 8.0, 9.4, 10.3], "optB88-vdW": [0.73, 0.73, 9.1, 10.3, 11.1], "RPBE": [-0.07, 0.0, 13.0, 13.1, 13.1], "log10_prefactor": 16.7}, {"step": "CH3CH2OH* → CH3CHOH* + H*", "rev-vdW-DF2": [0.07, 0.77, 6.4, 7.5, 8.3], "r²SCAN+rVV10": [0.12, 0.95, 4.4, 5.9, 6.9], "optB88-vdW": [0.15, 0.87, 5.3, 6.6, 7.6], "RPBE": [0.38, 0.88, 5.2, 6.5, 7.5], "bonds_at_the_saddle": "C–H 1.60 Å", "log10_prefactor": 14.3}, {"step": "CH3CH2OH* → CH3CH2O* + H*", "rev-vdW-DF2": [-0.64, 0.85, 5.8, 7.0, 7.9], "r²SCAN+rVV10": [-0.87, 0.93, 5.0, 6.3, 7.3], "optB88-vdW": [-0.61, 0.89, 5.4, 6.7, 7.6], "RPBE": [-0.35, 0.97, 4.5, 6.0, 7.0], "bonds_at_the_saddle": "O–H 1.51 Å", "log10_prefactor": 14.5}], "(Cp)*": [{"step": "(Cp)* → CHCHCHCHCH*", "rev-vdW-DF2": [0.52, 0.9, 3.6, 5.2, 6.3], "r²SCAN+rVV10": [0.49, 0.91, 3.6, 5.1, 6.3], "optB88-vdW": [0.61, 0.97, 2.9, 4.6, 5.8], "RPBE": [0.7, 1.02, 2.4, 4.2, 5.4], "bonds_at_the_saddle": "C–C 2.04 Å", "log10_prefactor": 13.2}, {"step": "(Cp)* → cyclo[CCHCHCHCH]* + H*", "rev-vdW-DF2": [0.67, 1.19, 2.2, 4.2, 5.6], "r²SCAN+rVV10": [0.68, 1.25, 1.6, 3.7, 5.1], "optB88-vdW": [0.72, 1.24, 1.6, 3.7, 5.2], "RPBE": [0.74, 1.28, 1.2, 3.4, 4.9], "bonds_at_the_saddle": "C–H 1.89 Å", "log10_prefactor": 14.7}], "NO*": [{"step": "NO* → N* + O*", "rev-vdW-DF2": [-1.03, 1.33, -0.9, 1.5, 3.2], "r²SCAN+rVV10": [-1.31, 1.22, 0.2, 2.4, 4.0], "optB88-vdW": [-1.06, 1.3, -0.6, 1.7, 3.4], "RPBE": [-0.76, 1.55, -3.2, -0.5, 1.5], "bonds_at_the_saddle": "N–O 1.67 Å", "log10_prefactor": 13.1}, {"step": "NO* → NO(g)", "values": "as above"}]}, "the_precursor_alone": {"about": "One dose and purge of the precursor on the clean face at 400 °C, in rev-vdW-DF2's simulation.", "gases_given_off_less_taken_up_per_nm2": {"H2(g)": 4.8, "NiCp(NO)(g)": -3.5, "NO(g)": 3.5, "C2H2(g)": 0.11, "CO(g)": 0.035, "N2(g)": 0.014, "CpH(g)": 0.0079}, "left_on_each_nm2": {"CCHCHC*": 1.8, "CCHCCHC*": 0.94, "CCHC*": 0.83, "CHCCHC*": 0.72}, "one_of_its_routes": "NiCp(NO)(g) → Ni(s) + CCHCCHC* + 3/2 H2(g) + NO(g)", "steps": [{"step": "NiCp(NO)(g) → NiCp(NO)*", "values": "as above"}, {"step": "NiCp(NO)* → Ni(Cp)* + NO*", "values": "as above"}, {"step": "Ni(Cp)* → Ni* + (Cp)*", "rev-vdW-DF2": [0.13, 0.41, 8.2, 8.8, 9.2], "r²SCAN+rVV10": [0.18, 0.49, 7.2, 8.0, 8.6], "optB88-vdW": [0.22, 0.5, 7.1, 7.9, 8.5], "RPBE": [0.79, 1.14, 0.3, 2.3, 3.7], "bonds_at_the_saddle": "Ni–C 2.63 Å", "log10_prefactor": 12.3}, {"step": "(Cp)* → CHCHCHCHCH*", "values": "as above"}, {"step": "CHCHCHCHCH* → CHCHCCHCH* + H*", "rev-vdW-DF2": [-0.2, 0.35, 10.6, 11.0, 11.4], "r²SCAN+rVV10": [-0.29, 0.24, 11.8, 12.1, 12.2], "optB88-vdW": [-0.19, 0.39, 10.2, 10.7, 11.1], "RPBE": [-0.16, 0.39, 10.1, 10.7, 11.1], "bonds_at_the_saddle": "C–H 1.65 Å", "log10_prefactor": 14.1}, {"step": "CHCHCCHCH* → CHCHCCHC* + H*", "rev-vdW-DF2": [0.1, 0.72, 6.6, 7.8, 8.6], "r²SCAN+rVV10": [0.14, 0.75, 6.3, 7.5, 8.4], "optB88-vdW": [0.15, 0.77, 6.0, 7.3, 8.2], "RPBE": [0.17, 0.8, 5.7, 7.0, 7.9], "bonds_at_the_saddle": "C–H 1.79 Å", "log10_prefactor": 14.1}, {"step": "CHCHCCHC* → CCHCCHC* + H*", "rev-vdW-DF2": [0.12, 0.75, 6.4, 7.6, 8.4], "r²SCAN+rVV10": [0.19, 0.8, 5.8, 7.1, 8.0], "optB88-vdW": [0.17, 0.81, 5.8, 7.1, 8.0], "RPBE": [0.2, 0.84, 5.4, 6.8, 7.8], "bonds_at_the_saddle": "C–H 1.80 Å", "log10_prefactor": 14.2}, {"step": "NO* → NO(g)", "values": "as above"}, {"step": "2 H* → H2*, with no saddle by assumption", "times": "3/2", "note": "Many starts of H2* fell apart as they relaxed on the learned potential PET-MAD, so the simulation lets it split and rejoin with no saddle, beside any path that has one. DFT didn't test that.", "reaction_energy_eV": {"rev-vdW-DF2": 0.82, "r²SCAN+rVV10": 0.85, "optB88-vdW": 0.79, "RPBE": 0.76}}, {"step": "H2* → H2(g)", "times": "3/2", "rev-vdW-DF2": [0.26, 0.26, 11.8, 12.2, 12.4], "r²SCAN+rVV10": [0.35, 0.35, 10.9, 11.4, 11.7], "optB88-vdW": [0.2, 0.2, 12.5, 12.7, 12.9], "RPBE": [0.0, 0.0, 13.0, 13.1, 13.1], "log10_prefactor": 14.4}, {"step": "Ni* → Ni(s)", "values": "as above"}]}, "by_thermodynamics": {"about": "Each reactant's most favourable overall reaction by itself or with the film, whatever its rate, among the calculated solids and this network's gases, by rev-vdW-DF2's free energy at 300 °C.", "NiCp(NO)": {"reaction": "NiCp(NO)(g) → Ni(s) + 13/4 C(s) + 1/2 CO2(g) + 1/2 N2(g) + 5/4 CH4(g)", "electronic energy, and free energy at 200, 300 and 400 °C with each gas at 1 bar, in eV": {"rev-vdW-DF2": [-4.15, -4.89, -5.03, -5.16], "r²SCAN+rVV10": [-4.46, -5.2, -5.34, -5.47], "optB88-vdW": [-4.29, -5.02, -5.16, -5.29], "RPBE": [-3.62, -4.35, -4.49, -4.63]}, "agreement": "The functionals agree on the sign at 300 °C, where they differ by up to 0.85 eV, or 17% of its mean size."}, "CH3CH2OH": {"reaction": "CH3CH2OH(g) → 1/2 CO2(g) + 3/2 CH4(g)", "electronic energy, and free energy at 200, 300 and 400 °C with each gas at 1 bar, in eV": {"rev-vdW-DF2": [-0.68, -1.36, -1.48, -1.6], "r²SCAN+rVV10": [-0.68, -1.36, -1.48, -1.6], "optB88-vdW": [-0.71, -1.4, -1.52, -1.63], "RPBE": [-0.92, -1.61, -1.72, -1.84]}, "agreement": "The functionals agree on the sign at 300 °C, where they differ by up to 0.24 eV, or 15% of its mean size."}}, "decomposition_in_the_gas": {"method": "Single points in Gaussian bases in our DFT code, on PBE0-D3(BJ) structures, for the single steps that a search with the learned potential OrbMol-v2 found likeliest. Saddles have transition-state theory's rates, and bonds that break without one a ceiling, from rejoining at every collision. The rates are for 10 Pa of the vapour in 100 Pa of N2, and are forward ones alone, so less is lost where the products rejoin. Surfaces, chains and routes of several steps aren't counted, and can be far faster. Against 5 measured rates of silanes' and aluminium alkyls' eliminations at high pressure, the rates were off by a mean factor of 18.1 in ωB97M-V, 19.8 in PBE0-D3(BJ) and 86.0 in r²SCAN-D4. As free-energy barriers, in ωB97M-V, 8 differences between them of over 0.2 eV (0.68 on average) were 29% off, and 100% had the right sign. So ωB97M-V missed our pass mark (tenfold, with differences under 50% off and 85% right in sign). No transition metal's rate was checked, nor the slowing at low pressure. These rates aren't in the simulation.", "NiCp(NO)": {"fastest_at_400_°C": "NiCp(NO) → NiCp + NO", "doubts": ["Some of these results are doubtful; see the notes after them."], "log10 of a ceiling on the calculated channels' forward rate per second at 200, 300 and 400 °C": {"ωB97M-V": [-5.5, -1.3, 1.3], "PBE0-D3(BJ)": [-10.2, -5.0, -1.4], "r²SCAN-D4": [-22.2, -14.8, -9.7], "ωB97M(2)": [-17.9, -11.3, -6.7], "CCSD(T)": [-17.3, -10.8, -6.3]}, "notes_on_the_results": {"doubts": ["ωB97M-V's energy of NiCp(NO) → NiCp + NO is 108 kJ/mol below CCSD(T)'s 351 (both electronic), so the main value is unsure."]}}, "CH3CH2OH": {"fastest_at_400_°C": "CH3CH2OH → C2H4 + H2O", "log10 of the calculated channels' forward rate per second at 200, 300 and 400 °C": {"ωB97M-V": [-16.4, -11.2, -7.5], "PBE0-D3(BJ)": [-16.1, -10.9, -7.2], "r²SCAN-D4": [-14.7, -9.7, -6.2], "ωB97M(2)": [-16.9, -11.6, -7.8], "CCSD(T)": [-17.1, -11.8, -7.9]}}}}, "simulated_growth": {"about": "Simulated every 25 °C. Growth is the metal's atoms a nm² in the last cycle, and counts from 0.15. It's unlimited, as in chemical vapour deposition, if it's over 30 or if a dose of the precursor by itself still deposits over a quarter as much after 200 to 1,900 s of it, on the shared steps, which lack any traps or routes that this cycle's add. That deposit may then still be changing, by tenfold or more. What one reactant deposits otherwise is named at about that share, and etching is a net loss of the metal. Such rates assume an endless supply of gas. Self-limited growth needn't be saturated, since the cycle may clear the residues that stop a reactant by itself. A window is where growth is self-limited, the metal's share of the deposit is within 9 at.% of the film's, the precursor doesn't go on depositing with its residues, and no foreign solid is named. One is named only if it's favoured at the end of every dose (in unlimited growth, of the precursor's), among the elements and the incomplete set of compounds, nearly all binary, that were calculated. The face also has to hold over one atom a nm² of each of its foreign elements, even if only in whole ligands, so a solid may be favoured within a window too. Of several, the one that gains most for each of its atoms is named, though another may be more stable. All four functionals put every checked deposition from a halide, a carbonyl or RuO4 too far uphill, by about half of its enthalpy's mean size, so a lack of growth, or etching, may be false even where they agree.", "doubt": "With no Hubbard U, rev-vdW-DF2 forms NiO from its elements with a static energy of -1.50 eV, 40% less in size than r²SCAN+rVV10's -2.51, so it may miss an oxide. The precursor's carbon has no sink in the model's main runs, so any that stays shuts the face, and limits the growth by assumption. A lack of deposition by the precursor alone, or a window's upper end, is therefore no sign that it's stable. In the other limit, if its carbon can also become graphite with no barrier, which may be too easy, the precursor alone first goes on depositing at 300 °C in rev-vdW-DF2. Only bare C atoms and chains become graphite, so any other fragments can jam the face, and delay that by over 100 K.", "rev-vdW-DF2": {"outcomes": {"50 to 475 °C": "no growth of Ni, with solid C favoured", "500 °C": "self-limited growth, with solid C favoured", "525 to 650 °C": "self-limited growth, with solid C favoured; the precursor by itself deposits more if its residues can form Ni3C (which is unstable to its elements at 300 °C, and so stands for an impure film)"}, "°C": [100, 150, 200, 250, 300, 350, 400], "Ni in a cycle": [0, 0.0075, 0, 0, 0, 0, 0], "Ni from the precursor alone, with no sink for its carbon": [0, 0, 0, 0, 0, 0, 0.005], "Ni from the precursor alone, if its residues can form solids, and its carbon graphite, with no barrier": [0, 0, 0, 0.007, 2.0, 4.2, 8.6], "C left in broken ligands by its first dose": [7.3, 8.4, 10, 12, 14, 17, 17], "at_400_°C_where_the_cycles_give_no_growth": {"left_on_each_nm2": {"CCHCCHC*": 1.6, "CCHC*": 1.3, "CCHCHC*": 1.1, "CHCCHC*": 0.32}, "most_limiting_step": "CHC* + H* → C2H2*, in the dose and purge of CH3CH2OH. Its barrier on the bare face is 0.82 eV. Made ten times faster both ways, it raises the growth a few cycles later from 0.0047 to 0.018, the most of 22 tried that pile up no residue. Over the last 20 of 200 more cycles the mean growth is 0.021 with that haste, and 0.0028 without."}}, "r²SCAN+rVV10": {"outcomes": {"50 to 475 °C": "no growth of Ni, with solid C favoured", "500 to 650 °C": "self-limited growth, with solid C favoured; the precursor by itself deposits more if its residues can form Ni3C (which is unstable to its elements at 300 °C, and so stands for an impure film)"}, "°C": [100, 150, 200, 250, 300, 350, 400], "Ni in a cycle": [0, 0, 0, 0, 0, 0, 0.0089], "Ni from the precursor alone, with no sink for its carbon": [0, 0, 0.0073, 0, 0, 0, 0.0079], "Ni from the precursor alone, if its residues can form solids, and its carbon graphite, with no barrier": [0, 0, 0.0084, 0, 4.9, 4.8, 15], "C left in broken ligands by its first dose": [7.8, 7.5, 8.3, 11, 18, 18, 18], "at_400_°C_where_the_cycles_give_no_growth": {"left_on_each_nm2": {"CCHCCHC*": 2.2, "CCHCHC*": 1.1, "CHCCHC*": 0.26, "CCHC*": 0.22}, "most_limiting_step": "CHC* + H* → C2H2*, in the dose and purge of CH3CH2OH. Its barrier on the bare face is 0.84 eV. Made ten times faster both ways, it raises the growth a few cycles later from 0.0086 to 0.018, the most of 13 tried that pile up no residue. Over the last 20 of 200 more cycles the mean growth is 0.018 with that haste, and 0.005 without."}}, "optB88-vdW": {"outcomes": {"50 to 475 °C": "no growth of Ni, with solid C favoured", "500 °C": "self-limited growth, with solid C favoured", "525 to 650 °C": "self-limited growth, with solid C favoured; the precursor by itself deposits more if its residues can form Ni3C (which is unstable to its elements at 300 °C, and so stands for an impure film)"}, "°C": [100, 150, 200, 250, 300, 350, 400], "Ni in a cycle": [0, 0.0076, 0, 0, 0, 0, 0], "Ni from the precursor alone, with no sink for its carbon": [0, 0, 0, 0, 0, 0, 0], "Ni from the precursor alone, if its residues can form solids, and its carbon graphite, with no barrier": [0, 0, 0, 0, 0.023, 4.1, 7.9], "C left in broken ligands by its first dose": [7.5, 9.2, 11, 12, 16, 18, 18], "at_400_°C_where_the_cycles_give_no_growth": {"left_on_each_nm2": {"CCHCCHC*": 1.7, "CCHCHC*": 1.2, "CCHC*": 1.0, "C2*": 0.15}, "most_limiting_step": "CHC* + H* → C2H2*, in the dose and purge of CH3CH2OH. Its barrier on the bare face is 0.83 eV. Made ten times faster both ways, it raises the growth a few cycles later from 0.0038 to 0.038, the most of 15 tried that pile up no residue. Over the last 20 of 200 more cycles the mean growth is 0.098 with that haste, and 0.0023 without."}}, "RPBE": {"outcomes": {"50 to 375 °C": "no growth of Ni, with solid C favoured", "400 to 650 °C": "no growth of Ni, with solid C favoured; the precursor by itself deposits more if its residues can form Ni3C (which is unstable to its elements at 300 °C, and so stands for an impure film)"}, "°C": [100, 150, 200, 250, 300, 350, 400], "Ni in a cycle": [0, 0, 0, 0, 0, 0.023, 0.012], "Ni from the precursor alone, with no sink for its carbon": [0.0054, 0, 0, 0, 0, 0.018, 0.01], "the same if its residues can form solids": [0.0054, 0, 0, 0.013, 0, 0.028, 0.25], "Ni from the precursor alone, if its residues can form solids, and its carbon graphite, with no barrier": [0.0054, 0, 0.021, 0.036, 0.24, 1.7, 7.5], "still_changing_in_the_last_cycle": "225 and 375 to 425 °C", "earlier_cycles_that_did_grow_where_the_last_doesn't,_if_ten_or_more": {"400 °C": 18}, "C left in broken ligands by its first dose": [0.032, 0.86, 4.3, 4.9, 6.8, 9.4, 8.8], "at_400_°C_where_the_cycles_give_no_growth": {"left_on_each_nm2": {"C2*": 4.5, "CCHC*": 0.16, "C*": 0.13}, "most_limiting_step": "None was confirmed. Making NO* → NO(g) ten times faster both ways raises the growth a few cycles later from 0.012 to 0.033, the most of 14 tried that pile up no residue, but that gain fades. Over the last 20 of 200 more cycles the mean growth is 3.1e-05 with that haste, and 0.0043 without. No other step was followed so long."}}, "rev-vdW-DF2, if every adsorbate crowds every other": {"50 to 525 °C": "no growth of Ni, with solid C favoured", "550 to 575 °C": "no growth of Ni, with solid C favoured; the precursor by itself deposits more if its residues can form Ni3C (which is unstable to its elements at 300 °C, and so stands for an impure film)", "600 to 650 °C": "self-limited growth, with solid C favoured; the precursor by itself deposits more if its residues can form Ni3C (which is unstable to its elements at 300 °C, and so stands for an impure film)"}}, "one_simulated_cycle": {"about": "Cycle 59 of rev-vdW-DF2's simulation at 500 °C, on each nm². Only the largest amounts are given.", "doses": [{"dose": "NiCp(NO)", "gases_given_off_less_taken_up": {"C2H2(g)": 0.25, "NiCp(NO)(g)": -0.21, "NO(g)": 0.15, "CO(g)": 0.061, "HCN(g)": 0.06, "H2(g)": 0.022}, "left_after_its_purge": {"CCHC*": 2.0, "CCHCCHC*": 1.4, "CCHCHC*": 0.6, "CHCCHC*": 0.27, "C2*": 0.27}}, {"dose": "CH3CH2OH", "gases_given_off_less_taken_up": {"C2H2(g)": 0.22, "H2(g)": 0.018, "CH3CH2OH(g)": -0.0092, "CH3CHO(g)": 0.0069}, "left_after_its_purge": {"CCHC*": 2.2, "CCHCCHC*": 1.3, "CCHCHC*": 0.45, "C2*": 0.44, "CHCCHC*": 0.2, "C*": 0.056}}]}, "simulated_window_up_to_400_°C": {"rev-vdW-DF2": "none", "r²SCAN+rVV10": "none", "optB88-vdW": "none", "RPBE": "none", "agreement": "No functional has one.", "rev-vdW-DF2, if every adsorbate crowds every other": "none"}}